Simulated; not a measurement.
{"title": "Selective deposition: H₂ [hydrogen] on what Ru(acac)₃ [tris(acetylacetonato)ruthenium] leaves on amorphous MoO₃ with 4.1 OH per nm² (a model of molybdenum's native oxide)", "notation": "A star marks what is bound to the surface. acac is acetylacetonato. Where an atom is called the face's, it may be the fragment's.", "series": [{"series": "Selective deposition: H₂ [hydrogen] on what Ru(acac)₃ [tris(acetylacetonato)ruthenium] leaves on each surface", "what_changes": "the surface"}, {"series": "Selective deposition: H₂ [hydrogen] on what each precursor leaves on amorphous MoO₃ with 4.1 OH per nm² (a model of molybdenum's native oxide)", "what_changes": "the precursor"}, {"series": "Selective deposition: each co-reactant on what Ru(acac)₃ [tris(acetylacetonato)ruthenium] leaves on amorphous MoO₃ with 4.1 OH per nm² (a model of molybdenum's native oxide)", "what_changes": "the co-reactant"}], "method": {"slab": "The slab is a free film of fixed area, which a learned potential quenched from the melt, gave three split water molecules on top, and annealed. r²SCAN+rVV10 then relaxed it, and found no lower form in three anneals of 2 ps from 600 K. Its lower part is held, and its back is bare. It carries the product of the fastest first reaction that was found, O–H* + Ru(acac)₃ → O–Ru(acac)₂* + Hacac. For this record DFT relaxed all but the 43 held atoms of the slab's 133 (Mo₂₄RuC₁₀H₁₉O₇₉), in a periodic cell of 13.00 by 13.00 Å at 120° (1.46 nm²) that is 32.5 Å high.", "dft": "Plane-wave PAW DFT, with a cutoff of 540 eV (around which the plane waves fade out), the Γ point alone, Gaussian smearing of 0.01 eV and a dipole correction. Each gas is one molecule in a box, at the same cutoff. Structures were converged on r²SCAN+rVV10's own forces, to 0.03 eV/Å unless a doubt says otherwise, by our optimiser, in which a learned potential only chooses the next point. Each energy is then a single point with a search for lower electronic states, magnetic ones included. The values in HSE06-D3(BJ), optB88-vdW and rev-vdW-DF2 are such single points on r²SCAN+rVV10's structures, and not those methods' own minima or saddles. ωB97M-V was run only where r²SCAN+rVV10 gives the slab a gap of over 1.2 eV in all the states concerned.", "search_for_poses": "The bound state is the lowest unreacted one that the searches for reactions met, so only places near the reacting sites were tried.", "search_for_reactions": "The sorts of reaction were chosen by rule, from the molecule's groups and the face's sites. Each was searched with the potential PET-MAD (PET-MAD-S 1.6, learned from r²SCAN without spin), with D3(BJ) added, from many docked starts at a few sites of each kind, by climbing from half-made bonds and by driving them. A second search with a learned potential proposed further paths. DFT followed the likeliest paths of the likeliest sorts, going by their tops and by how firmly their products are held. A product is its own path's, and a lower one may lie at another site. A saddle has a negative curvature in DFT, and was followed down on both sides. No barrier was searched for between the gas, the bound state and a path's own start. A lower path, or another reaction altogether, may exist.", "states": "All of these are r²SCAN+rVV10's, unless a key names another method. An atom's number is its place in the cell, and a bonded neighbour is any atom within about 1.3 times the sum of the covalent radii, which at a saddle can be a mere contact. Energies count from the surface before the step, with any arriving gas far away. An imaginary wavenumber is from DFT's curvature along a direction that the optimiser's model gave, so its size is a lower limit. Atoms' moments are Hirshfeld's. A slab's gap and edges are those of the whole thin slab at its k-points, surface states and underside included, so they aren't the material's own. Where a molecule has no bound empty level, its LUMO is a state of its box. The dipole is the whole cell's, and is positive where its positive end is on top. Lists of vibrations hold the other atoms still, and so can give a smaller imaginary one. Positions are those of the molecule and the atoms that hold it, with the vacuum along +z."}, "known_errors": ["This method's transition states missed our check against measurements: r²SCAN+rVV10 put 18 of 19, mostly of small molecules on silicon and metals, lower against the gas than experiments do, and was off by 0.38 eV on average (76% of their mean size, or 3.7 decades in a rate at 250 °C), and rev-vdW-DF2 by 0.30 eV (59%). A second check judged r²SCAN+rVV10's mean errors by pass marks that we fixed beforehand. Its measurements are mostly of small molecules, and its desorptions mostly of weakly bound ones, near 200 K. The 55 free-energy barriers to desorption from metals were 22% off, mostly too high, which passes, but is no better than guessing one value for all (rev-vdW-DF2 was 30% off, mostly too low, and misses). Without Au and Ag r²SCAN+rVV10's error is 32%, which would miss. The 31 on bare oxides and graphite were 18% off, which passes (rev-vdW-DF2 was 29% off, and misses). The 20 prefactors of desorption were 1.5 decades off, mostly too high, which only just passes, but is no better than guessing one value for all. The 16 free-energy barriers to a first reaction on metals were 26% off, mostly too low, which misses (rev-vdW-DF2 was 26% off, mostly too low, and misses). The 14 free-energy barriers to a layer's decomposition on metals were 51% off, mostly too high, which misses, and is no better than guessing one value for all (rev-vdW-DF2 was 50% off, and misses). The worst was four times too high, in a perfect layer that left its fragments no free site, and 3 more layers gave no value. The 10 chances that a precursor reacts at a collision were 4.2 decades off, too high in 8, which misses, and is no better than guessing one value for all (rev-vdW-DF2 was 4.0 decades off, too high in 8, and misses). About half of those references are our estimates from the dose that saturates a face, whereas the calculation is for its best site. The 12 chances that H₂ or CH₄ reacts at a collision with a metal were 1.6 decades off, too high in 12, which passes (rev-vdW-DF2 was 1.0 decades off, too high in 10, and passes). The 43 full layers' densities were 27% off, which misses. On metals the outcome was right for 42 of 43 molecules that react on heating, and 18 of 27 that leave whole, which misses. Another 5 of its slowest cases hadn't ended. No rate was checked for a precursor of Mo, Ru or Hf, on a native oxide, or for any precursor on a layer.", "In r²SCAN+rVV10, 39 bound states moved by 0.02 eV on average (1% of the binding), and by 0.2 eV at most. The tops of 34 fastest reactions moved by 0.11 eV (11% of the barrier): four were lower by 0.1 to 0.5 eV, and three were higher, the worst by 0.8 and 1.2 eV. Once a slower reaction's top fell by 0.5 eV, which made it the fastest. Both searches share their potentials and their rules for sites, so they can miss the same path.", "Outside the rates, energies are electronic ones, extrapolated to no smearing, with no zero-point, thermal or entropy terms and no spin–orbit coupling. They hold for this slab and coverage, and the slab's size wasn't varied for this case.", "The face is one ideal slab, without steps, defects or impurities other than any that its description names, and it carries one such molecule in each cell.", "These are calculated steps on ideal slabs, and no forecast of whether or where a film grows, even where the methods agree. A rule that we built on such steps called 22 of 50 published cases of selective deposition rightly (44%), where always saying “no selectivity” gets 25."], "binding": {"value": {"quantity": "adsorption energy, which is negative where it binds. With its sign turned it's the barrier to desorption, if none lies in the way of adsorption", "eV": {"r²SCAN+rVV10": -0.07, "HSE06-D3(BJ)": -0.1, "optB88-vdW": -0.11, "rev-vdW-DF2": -0.08}, "agreement": "The slab's 4 methods with dispersion agree on the sign, and span 0.04 eV, about a value near zero."}, "held_by": "no bond or hydrogen bond, going by distances", "shortest_distances_Å": {"its H to the face's Mo": 3.57}, "states": {"the surface alone": {"bonded_neighbours_Å": {"O14": "Mo17 1.67", "Mo73": "O38 1.69, O97 1.76, O56 1.83, O7 2.12, O62 2.17, O19 2.19"}, "bader_charges_e": {"O14": -0.73, "Mo73": 2.8}, "moments_muB": {"cell": 1.0, "Ru105": 1.06, "Mo45": -0.27, "Mo13": -0.13}, "gap_eV": {"r²SCAN+rVV10": 0.5, "HSE06-D3(BJ)": 0.86}, "band_edges_from_the_vacuum_eV": {"r²SCAN+rVV10": {"highest_filled": -5.06, "lowest_empty": -4.56}, "HSE06-D3(BJ)": {"highest_filled": -5.39, "lowest_empty": -4.53}}, "dipole_e_Å": 1.57}, "the free molecule": {"bonded_neighbours_Å": {"H134": "H135 0.74", "H135": "H134 0.74"}, "bader_charges_e": {"H134": 0.0, "H135": 0.0}, "homo_lumo_gap_eV": {"r²SCAN+rVV10": 10.91, "HSE06-D3(BJ)": 11.49}}, "the bound molecule": {"bonded_neighbours_Å": {"O14": "Mo17 1.67", "Mo73": "O38 1.69, O97 1.76, O56 1.83, O7 2.12, O62 2.17, O19 2.19", "H134": "H135 0.74", "H135": "H134 0.74"}, "bader_charges_e": {"O14": -0.74, "Mo73": 2.8, "H134": -0.01, "H135": 0.01, "sum over the atoms from the gas": 0.0}, "moments_muB": {"cell": 1.0, "Ru105": 1.05, "Mo45": -0.26, "Mo13": -0.13}, "gap_eV": {"r²SCAN+rVV10": 0.51, "HSE06-D3(BJ)": 0.86}, "dipole_e_Å": 1.57}}, "vibrations": {"method": "r²SCAN+rVV10, harmonic, with imaginary wavenumbers written as negative", "moving_atoms": "H2", "zero_point_energy_less_the_reactants_eV": 0.04, "wavenumbers_per_cm": [4388, 219, 193, 161, 110, 75]}, "positions_Å": "O7 13.42 -0.54 16.62; O14 5.30 -3.17 17.08; Mo17 17.04 -2.88 16.02; O19 12.17 -2.07 14.62; O38 11.39 -2.13 17.26; O56 9.77 -0.94 15.32; O62 12.04 0.63 14.74; Mo73 11.36 -0.80 16.22; O97 10.95 0.56 17.25; H134 8.60 -2.38 17.83; H135 8.07 -2.83 17.57"}, "notes_on_the_binding": ["HSE06-D3(BJ)'s values are less sure, since the program warned of the surface alone and the bound molecule (dispersion reference change)."], "reactions": [{"sort": "transfer of its hydrogen to the fragment's acac", "equation": "Ru(acac)₂* + H₂ → RuH(acac)* + Hacac", "reacting_bonds": {"where_the_path's_search_began": "at the grafted Ru, with the molecule's hydrogen going straight to the acac", "bonds_to_form": ["H135–O122", "Ru105–H134"], "bonds_to_break": ["H134–H135"], "bonds_free_to_break_or_stay": ["Ru105–O122", "Ru105–O126"]}, "outcome": "One saddle was found on the path. The product has a lower form, which DFT relaxed from another start, and the way to it wasn't calculated.", "values": [{"quantity": "barrier, from the bound molecule to the highest saddle", "eV": {"r²SCAN+rVV10": 1.43, "HSE06-D3(BJ)": 1.48, "optB88-vdW": 1.43, "rev-vdW-DF2": 1.49}, "agreement": "The slab's 4 methods with dispersion span 0.06 eV, or 4% of r²SCAN+rVV10's value."}, {"quantity": "energy of the highest saddle, from the reactants apart", "eV": {"r²SCAN+rVV10": 1.36, "HSE06-D3(BJ)": 1.38, "optB88-vdW": 1.32, "rev-vdW-DF2": 1.41}, "agreement": "The slab's 4 methods with dispersion agree on the sign, and span 0.09 eV, or 7% of r²SCAN+rVV10's value."}, {"quantity": "reaction energy with all the products on the surface, from the reactants apart", "eV": {"r²SCAN+rVV10": 0.0, "HSE06-D3(BJ)": -0.16, "optB88-vdW": 0.09, "rev-vdW-DF2": 0.11}, "agreement": "The slab's 4 methods with dispersion disagree on the sign, and span 0.27 eV."}, {"quantity": "reaction energy with the by-product in the gas, from the reactants apart", "eV": {"r²SCAN+rVV10": 2.08, "HSE06-D3(BJ)": 1.76, "optB88-vdW": 2.18, "rev-vdW-DF2": 1.96}, "agreement": "The slab's 4 methods with dispersion agree on the sign, and span 0.42 eV, or 20% of r²SCAN+rVV10's value."}, {"quantity": "the same, with the product in its settled form", "eV": {"r²SCAN+rVV10": 0.98, "HSE06-D3(BJ)": 0.81, "optB88-vdW": 1.28, "rev-vdW-DF2": 1.08}, "agreement": "The slab's 4 methods with dispersion agree on the sign, and span 0.47 eV, or 48% of r²SCAN+rVV10's value."}, {"quantity": "desorption energy of the by-product, which includes the surface's relaxation afterwards, with no barrier searched for", "eV": {"r²SCAN+rVV10": 2.07, "HSE06-D3(BJ)": 1.92, "optB88-vdW": 2.08, "rev-vdW-DF2": 1.84}, "agreement": "The slab's 4 methods with dispersion agree on the sign, and span 0.24 eV, or 12% of r²SCAN+rVV10's value."}], "notes": ["HSE06-D3(BJ)'s values are less sure, since the program warned of the surface before the step, the saddle, the path's end, the adsorbed complex, the surface after the step and the settled product (dispersion reference change)."], "states": [{"state": "the path's start", "is": "a minimum", "energy_eV": 0.01, "lengths_Å": {"H135–O122": 2.63, "Ru105–H134": 4.2, "H134–H135": 0.74, "Ru105–O122": 1.97, "Ru105–O126": 1.98}}, {"state": "the saddle", "is": "a saddle", "energy_eV": 1.36, "lengths_Å": {"H135–O122": 2.17, "Ru105–H134": 1.94, "H134–H135": 0.78, "Ru105–O122": 2.47, "Ru105–O126": 2.02}, "angles_deg": {"H134–H135–O122": 91, "Ru105–O122–H135": 49, "H135–H134–Ru105": 80, "O122–Ru105–H134": 62, "O126–Ru105–H134": 102}, "imaginary_wavenumber_per_cm": 138, "bonded_neighbours_Å": {"Ru105": "O97 1.94, O23 1.99, O108 1.99, O112 2.01, O126 2.02, H134 1.94, H135 1.96", "O122": "C121 1.26", "O126": "C124 1.28, Ru105 2.02", "H134": "H135 0.78, Ru105 1.94", "H135": "H134 0.78, Ru105 1.96"}, "bader_charges_e": {"Ru105": 1.75, "O122": -1.15, "O126": -1.14, "H134": 0.01, "H135": 0.06}, "moments_muB": {"cell": 1.0, "Ru105": 0.85, "Mo45": -0.18, "O122": 0.16}, "gap_eV": {"r²SCAN+rVV10": 0.38, "HSE06-D3(BJ)": 0.58}, "dipole_e_Å": 1.27}, {"state": "the path's end", "is": "a minimum", "energy_eV": 0.0, "lengths_Å": {"H135–O122": 1.0, "Ru105–H134": 1.58, "H134–H135": 2.81, "Ru105–O122": 4.03, "Ru105–O126": 2.04}, "bonded_neighbours_Å": {"Ru105": "H134 1.58, O23 1.90, O108 1.95, O112 1.96, O126 2.04, O97 2.14", "O122": "H135 1.00, C121 1.32", "O126": "C124 1.29, Ru105 2.04", "H134": "Ru105 1.58", "H135": "O122 1.00"}, "bader_charges_e": {"Ru105": 1.7, "O122": -1.18, "O126": -1.2, "H134": -0.14, "H135": 0.64}, "moments_muB": {"cell": 1.0, "Ru105": 1.27, "Mo45": -0.42, "Mo13": -0.12}, "gap_eV": {"r²SCAN+rVV10": 0.62, "HSE06-D3(BJ)": 1.13}, "dipole_e_Å": 1.52}, {"state": "the surface after the step", "is": "a minimum", "lengths_Å": {"Ru105–H134": 1.59}, "bonded_neighbours_Å": {"Ru105": "H134 1.59, O23 1.91, O108 1.94, O112 1.94, O97 2.12", "H134": "Ru105 1.59"}, "bader_charges_e": {"Ru105": 1.51, "H134": -0.17}, "moments_muB": {"cell": 1.0, "Ru105": 1.01, "Mo13": -0.13, "Mo45": -0.12}, "gap_eV": {"r²SCAN+rVV10": 0.64, "HSE06-D3(BJ)": 1.06}, "band_edges_from_the_vacuum_eV": {"r²SCAN+rVV10": {"highest_filled": -5.66, "lowest_empty": -5.02}, "HSE06-D3(BJ)": {"highest_filled": -6.16, "lowest_empty": -5.1}}, "dipole_e_Å": 1.21}, {"state": "the leaving gas", "is": "a molecule of C₅H₈O₂", "lengths_Å": {"H135–O122": 1.03}, "bonded_neighbours_Å": {"O122": "H135 1.03, C121 1.31", "O126": "C124 1.25", "H135": "O122 1.03"}, "bader_charges_e": {"O122": -1.2, "O126": -1.2, "H135": 0.64}, "homo_lumo_gap_eV": {"r²SCAN+rVV10": 4.08, "HSE06-D3(BJ)": 4.96}}, {"state": "the settled product", "bonded_neighbours_Å": {"Ru105": "H134 1.55, O23 1.92, O97 1.94, O108 1.94, O112 1.96", "H134": "Ru105 1.55"}, "bader_charges_e": {"Ru105": 1.63, "H134": -0.05}, "moments_muB": {"cell": 1.0, "Ru105": 1.29, "Mo45": -0.49, "O108": 0.13, "Mo13": -0.12}, "gap_eV": {"r²SCAN+rVV10": 0.48, "HSE06-D3(BJ)": 1.12}, "dipole_e_Å": 1.39}], "vibrations_at_its_top": {"method": "r²SCAN+rVV10, harmonic, with imaginary wavenumbers written as negative", "moving_atoms": "C5H9O2", "zero_point_energy_less_the_reactants_eV": 0.13, "wavenumbers_per_cm": [3840, 3197, 3167, 3133, 3103, 3101, 3039, 3030, 1577, 1528, 1474, 1459, 1455, 1450, 1394, 1373, 1369, 1270, 1205, 1189, 1051, 1040, 1029, 1023, 957, 953, 797, 716, 666, 658, 567, 551, 470, 443, 429, 358, 313, 254, 244, 186, 174, 155, 128, 90, 79, 63, 54, -129]}, "positions_Å": {"the saddle": "O23 9.80 2.99 17.34; O97 11.02 0.68 17.29; Ru105 10.33 1.71 18.78; O108 11.21 0.37 19.95; O112 11.99 2.84 18.68; C120 6.07 3.65 19.01; C121 7.14 2.60 18.89; O122 8.25 2.88 19.41; C123 6.83 1.37 18.29; C124 7.68 0.27 18.35; C125 7.16 -1.10 18.03; O126 8.91 0.28 18.70; H127 5.77 3.75 20.05; H128 5.19 3.40 18.41; H129 6.47 4.61 18.69; H130 5.83 1.21 17.92; H131 7.36 -1.77 18.87; H132 6.10 -1.08 17.82; H133 7.69 -1.49 17.16; H134 10.17 2.36 20.60; H135 10.26 3.03 20.22", "the surface after the step": "O23 9.76 3.14 17.74; O97 10.97 0.63 17.19; Ru105 10.37 1.75 18.89; O108 11.01 0.24 19.92; O112 12.04 2.72 19.05; H134 9.81 2.52 20.15"}}], "rates": {"about": "Rates are by transition-state theory, from each named method's energies on r²SCAN+rVV10's structures, with a value for each temperature. The spread is the range of the methods' logarithms. rev-vdW-DF2 and optB88-vdW are close kin, so their agreement shows little. Gases are ideal, with their translation, rigid rotation, symmetry number and spin. Calculated vibrations are r²SCAN+rVV10's harmonic ones, of the whole molecule and of the surface's light atoms that it engages. A small imaginary one counts as real, and any under 50 cm⁻¹ is raised to that. Every site is taken to cover 0.2 nm², to match the calculated one, to ignore its neighbours and to trap each molecule that strikes it while it's empty. Desorption follows from that by detailed balance. “At once” marks a constant over kT/h, about 10¹³ s⁻¹, where this theory fails and no spread is given. A reaction's rate is how fast an unreacted site is converted for good, if that were its only reaction. A product can fall back until its by-product leaves, or until a further step uses it up, which is assumed to take a second. Only the time that a site spends unreacted is counted, so a rate can exceed that step's. The rate includes the wait for a molecule, so it can't exceed the collisions, and methods that all reach that limit may still differ on the barrier. Tunnelling, other conformers and a weakly bound molecule's free gliding are left out, so the spread isn't the whole error. These are single steps on an ideal face, and not rates of growth.", "celsius": [150, 250, 350, 450], "log10_collisions_with_a_site_per_second": [5.3, 5.2, 5.2, 5.1], "the_whole_molecule": {"vibrations": "calculated", "entropy_of_adsorption_J_per_mol_K_at_250_C_and_1_bar": -66, "desorption": {"log10_prefactor_per_second_at_250_C": 12.4, "arrhenius_activation_energy_eV_at_250_C": {"optB88-vdW": 0.02, "HSE06-D3(BJ)": 0.01}, "log10_rate_constant_per_second": {"r²SCAN+rVV10": [12.6, 12.6, 12.5, 12.5], "rev-vdW-DF2": [12.5, 12.5, 12.5, 12.4], "optB88-vdW": [12.1, 12.2, 12.2, 12.2], "HSE06-D3(BJ)": [12.2, 12.3, 12.3, 12.3], "spread": [0.5, 0.4, 0.3, 0.3]}}, "log10_share_of_sites_taken_if_it_did_not_react": {"r²SCAN+rVV10": [-7.4, -7.4, -7.4, -7.4], "rev-vdW-DF2": [-7.2, -7.3, -7.3, -7.3], "optB88-vdW": [-6.9, -7.0, -7.1, -7.1], "HSE06-D3(BJ)": [-7.0, -7.1, -7.1, -7.1], "spread": [0.5, 0.4, 0.3, 0.3]}}, "reactions": [{"equation": "Ru(acac)₂* + H₂ → RuH(acac)* + Hacac", "vibrations": "calculated", "over_its_transition_state_from_the_bound_molecule": {"arrhenius_activation_energy_eV_at_250_C": {"r²SCAN+rVV10": 1.45, "rev-vdW-DF2": 1.5, "optB88-vdW": 1.45, "HSE06-D3(BJ)": 1.5}, "log10_rate_constant_per_second": {"r²SCAN+rVV10": [-7.3, -4.0, -1.7, -0.1], "rev-vdW-DF2": [-7.9, -4.5, -2.2, -0.5], "optB88-vdW": [-7.3, -4.0, -1.7, -0.1], "HSE06-D3(BJ)": [-7.9, -4.4, -2.1, -0.5], "spread": [0.6, 0.5, 0.5, 0.4]}}, "log10_reverse_rate_constant_per_second": {"r²SCAN+rVV10": [-1.4, 1.5, 3.4, 4.9], "rev-vdW-DF2": [-0.6, 2.1, 4.0, 5.3], "optB88-vdW": [0.2, 2.7, 4.5, 5.8], "HSE06-D3(BJ)": [-3.5, -0.2, 2.0, 3.6], "spread": [3.7, 2.9, 2.5, 2.2]}, "desorption_of_its_by_product": {"log10_prefactor_per_second_at_250_C": 18.6, "arrhenius_activation_energy_eV_at_250_C": {"r²SCAN+rVV10": 1.93, "rev-vdW-DF2": 1.7, "optB88-vdW": 1.94, "HSE06-D3(BJ)": 1.77}, "log10_rate_constant_per_second": {"r²SCAN+rVV10": [-4.4, 0.1, 3.0, 5.1], "rev-vdW-DF2": [-1.6, 2.3, 4.9, 6.8], "optB88-vdW": [-4.5, 0.0, 3.0, 5.1], "HSE06-D3(BJ)": [-2.5, 1.6, 4.3, 6.2], "spread": [2.9, 2.3, 1.9, 1.7]}}, "log10_chance_that_a_colliding_molecule_reacts_before_it_leaves": {"r²SCAN+rVV10": [-19.9, -17.7, -14.8, -12.8], "rev-vdW-DF2": [-20.5, -17.2, -14.7, -12.9], "optB88-vdW": [-19.8, -18.6, -15.5, -13.1], "HSE06-D3(BJ)": [-20.1, -16.7, -14.4, -12.7], "spread": [0.7, 1.9, 1.1, 0.4]}, "log10_rate_per_site_per_second": {"r²SCAN+rVV10": [-14.6, -12.5, -9.7, -7.7], "rev-vdW-DF2": [-15.2, -12.0, -9.5, -7.8], "optB88-vdW": [-14.5, -13.4, -10.3, -8.0], "HSE06-D3(BJ)": [-14.8, -11.5, -9.3, -7.6], "spread": [0.7, 1.9, 1.0, 0.4]}}]}, "run_times": ["r²SCAN+rVV10 relaxation, with the learned potential PET-MAD choosing the steps, 7 runs (120 to 135 atoms): 237 to 2,903 s each on 16 vCPUs (AMD EPYC, Intel Xeon).", "r²SCAN+rVV10 single point, with a search for lower electronic states, 10 runs (120 to 135 atoms): 147 to 935 s each on 16 vCPUs (AMD EPYC, Intel Xeon).", "r²SCAN+rVV10 relaxation of a molecule in the DFT code, with the learned potential PET-MAD choosing the steps, 2 runs (2 to 15 atoms): 13 to 21 s each on 8 vCPUs (AMD EPYC).", "r²SCAN+rVV10 single point of a molecule in the DFT code, with a search for lower electronic states, 2 runs (2 to 15 atoms): 18 to 32 s each on 8 vCPUs (AMD EPYC).", "search for the step's paths with the learned potential PET-MAD and D3(BJ) (135 atoms): 4,628 s on 16 vCPUs (AMD EPYC).", "first guesses at the step's saddles with the learned potential PET-MAD and D3(BJ) (135 atoms): 466 s on 16 vCPUs (Intel Xeon).", "searches for saddles and their ends with a learned potential, and not DFT, 3 runs (135 atoms): 57 to 405 s each on one shared H100.", "turning groups about their bonds, with no energies: 3 s on 4 vCPUs (AMD EPYC).", "checks of the proposed structures with the learned potential PET-MAD and D3(BJ) (135 atoms): 511 s on 8 vCPUs (Intel Xeon).", "r²SCAN+rVV10 search for saddles and their ends in the DFT code, with the learned potential PET-MAD choosing the steps (135 atoms): 9,130 s on 32 vCPUs (Intel Xeon).", "anneals by molecular dynamics, and relaxations with a learned potential, and not DFT (120 atoms): 40 s on one shared H100.", "rev-vdW-DF2 single point of a molecule in the DFT code, with a search for lower electronic states, 2 runs (2 to 15 atoms): 10 to 25 s each on 8 vCPUs (AMD EPYC).", "optB88-vdW single point of a molecule in the DFT code, with a search for lower electronic states, 2 runs (2 to 15 atoms): 10 to 25 s each on 8 vCPUs (AMD EPYC).", "HSE06-D3(BJ) single point of a molecule in the DFT code, with a search for lower electronic states, 2 runs (2 to 15 atoms): 9 to 30 s each on 8 vCPUs (AMD EPYC).", "rev-vdW-DF2 single point, with a search for lower electronic states, 2 runs (120 to 133 atoms): 97 to 338 s each on 16 vCPUs (AMD EPYC, Intel Xeon).", "optB88-vdW single point, with a search for lower electronic states, 2 runs (120 to 133 atoms): 87 to 422 s each on 16 vCPUs (AMD EPYC, Intel Xeon).", "HSE06-D3(BJ) single point, with a search for lower electronic states, 2 runs (120 to 133 atoms): 826 to 1,417 s each on 16 vCPUs (AMD EPYC, Intel Xeon).", "rev-vdW-DF2 single points on 4 structures in the DFT code, with a search for lower electronic states (135 atoms): 1,836 s on 16 vCPUs (Intel Xeon).", "optB88-vdW single points on 4 structures in the DFT code, with a search for lower electronic states (135 atoms): 576 s on 16 vCPUs (AMD EPYC).", "HSE06-D3(BJ) single points on 4 structures in the DFT code, with a search for lower electronic states (135 atoms): 3,128 s on 16 vCPUs (AMD EPYC).", "r²SCAN+rVV10 force constants by finite differences in the DFT code, 9 runs (120 to 135 atoms): 1,114 to 4,571 s each on 16 vCPUs (AMD EPYC, Intel Xeon).", "r²SCAN+rVV10 force constants by finite differences in the DFT code, 2 runs (2 to 15 atoms): 25 to 1,043 s each on 8 vCPUs (AMD EPYC, Intel Xeon)."]}